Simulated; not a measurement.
{"material": "amorphous B₅₂Si₃₅Ca₁₃ oxide", "nominal_atomic_percent": {"B": 19.92, "Ca": 4.98, "O": 61.69, "Si": 13.41}, "how_its_cells_were_made": "The learned potential PET-MAD-S 1.6 cooled 6 melts of about 100 atoms (starting temperature 3800 to 4500 K) at 100 to 120 K/ps, with its pressure corrected to DFT's, to 45% of their starting temperature, and then to 300 K in a few ps. VASP, in r²SCAN+rVV10 without spin, then relaxed each glass's atoms and volume at 0 K. Springs kept the hot anions from pairing. So fast a quench leaves more disorder than a real glass has, and the composition may really crystallise or unmix.", "cell": "Number 4 of 6. One cell's values scatter about the glass's.", "atoms_in_the_cell": {"B": 20, "Ca": 5, "O": 63, "Si": 14}, "structure": {"method": "A learned potential's quench, last relaxed in r²SCAN+rVV10 by our DFT code.", "cubic_cell_side_angstrom": 10.898, "positions_angstrom": {"B": [[10.32, 10.73, 1.77], [9.89, 5.07, 1.82], [9.06, 7.95, 5.54], [4.2, 6.62, 2.05], [8.45, 3.53, 3.33], [1.33, 8.3, 8.74], [2.63, 2.24, 9.33], [7.43, 1.85, 6.81], [5.16, 9.06, 9.25], [5.04, 8.35, 6.17], [5.81, 5.43, 0.62], [1.73, 1.69, 5.61], [5.32, 1.4, 5.77], [6.35, 4.13, 4.45], [6.98, 10.57, 9.89], [5.87, 10.05, 2.61], [1.14, 4.16, 2.25], [3.85, 0.54, 2.16], [4.88, 2.24, 3.54], [5.0, 10.42, 7.27]], "Ca": [[5.1, 2.21, 10.71], [0.19, 7.36, 0.75], [1.45, 10.64, 10.68], [7.5, 7.02, 2.75], [10.69, 9.03, 3.69]], "O": [[4.15, 5.35, 7.38], [1.66, 4.69, 7.84], [2.1, 0.61, 6.39], [8.31, 2.18, 3.57], [6.52, 2.03, 5.81], [8.94, 9.37, 5.56], [6.55, 0.35, 2.95], [1.99, 1.69, 4.29], [3.64, 6.58, 3.29], [1.79, 4.76, 3.28], [2.06, 7.55, 7.77], [10.9, 7.78, 8.99], [7.6, 4.43, 3.94], [10.18, 3.65, 7.83], [10.53, 0.16, 6.71], [5.44, 6.09, 1.85], [5.94, 4.7, 5.61], [4.6, 7.86, 9.58], [3.71, 8.4, 5.89], [8.37, 4.45, 9.61], [6.4, 9.31, 9.72], [9.22, 1.99, 9.58], [7.72, 2.91, 7.58], [8.5, 7.06, 9.23], [6.32, 8.84, 2.77], [6.61, 5.61, 8.1], [5.53, 3.42, 3.62], [9.46, 3.97, 2.55], [0.01, 9.49, 1.41], [2.49, 0.48, 1.95], [2.01, 8.24, 10.1], [1.06, 7.35, 2.88], [4.58, 1.45, 4.64], [1.91, 6.57, 5.25], [10.36, 0.74, 0.6], [7.93, 1.7, 1.07], [9.02, 9.43, 8.15], [9.08, 7.41, 4.34], [9.23, 6.18, 1.52], [4.38, 1.82, 2.32], [8.27, 10.51, 10.42], [4.57, 10.31, 2.08], [1.18, 9.07, 5.85], [7.99, 0.62, 6.95], [3.01, 1.31, 10.19], [4.47, 9.92, 8.43], [3.03, 5.77, 9.78], [6.73, 6.17, 10.8], [3.46, 7.14, 1.01], [0.17, 0.48, 2.93], [0.34, 4.94, 1.4], [4.85, 0.81, 6.91], [1.25, 2.83, 2.01], [6.38, 0.83, 9.65], [1.36, 2.24, 8.76], [5.34, 4.27, 0.28], [1.11, 2.77, 6.15], [1.29, 9.78, 8.39], [5.74, 7.19, 6.21], [8.99, 10.6, 2.38], [9.36, 7.29, 6.73], [5.68, 9.53, 6.44], [3.52, 3.29, 9.0]], "Si": [[2.24, 7.82, 6.2], [0.83, 3.32, 7.65], [9.46, 7.87, 8.26], [2.04, 6.36, 3.63], [8.9, 1.03, 10.83], [7.97, 0.95, 2.54], [3.13, 4.81, 8.49], [7.5, 5.82, 9.44], [1.08, 10.37, 6.89], [8.87, 3.25, 8.67], [9.07, 10.36, 6.84], [5.63, 5.69, 6.83], [3.32, 7.26, 10.31], [1.44, 1.44, 2.81]]}}, "density": {"method": "The volume that VASP's r²SCAN+rVV10 gave after the learned potential's quench.", "known_error": "It was 4% from the measured density (root mean square) in 45 oxide glasses and dense films.", "g_per_cm3": 2.33}, "thermal_conductivity": {"method": "Calculated by the harmonic theory of Allen and Feldman, in r²SCAN+rVV10 without spin, by our plane-wave PAW DFT code. That relaxed the cell's atoms again at its volume, to 0.003 eV/Å, and found its force constants by perturbation theory, at 500 eV and Γ. They were interpolated to 4×4×4 wavevectors, with the long-ranged forces of the Born charges. A mode's diffusivity sums its couplings to the others by the heat flux, and we gave that sum's delta function a Gaussian's standard deviation of 1.7 meV, which is four spacings of the lower half of the modes. The modes have Bose–Einstein statistics, and the structure is frozen at every temperature. Anharmonicity, the long free paths of sound waves, any electrons' heat and a film's interfaces are left out.", "known_error": "It usually reads low, and it failed its check on films. For about 55 bulk oxide glasses at room temperature, it gave a median 0.8 of the measured value, and 0.65 to 1.1 for eight in ten. About a quarter of those were measured as diffusivities, which we multiplied by our own heat capacities. For 19 oxide and nitride films the median was 0.8 too, but that range was 0.5 to 1.6, and it predicted the changes between one laboratory's films no better than assuming none. In–Zn and In–Ga–Zn oxides read 0.45 to 0.75, and no oxide of Hf or Zr could be checked. Other temperatures are nearly unchecked, and the cold values can be much lower still, as Si₃N₄'s was at 100 K.", "at_300_k_w_per_m_k": 0.738, "along_x_y_and_z_at_300_k_w_per_m_k": [0.833, 0.799, 0.583], "by_temperature_w_per_m_k": {"100 K": 0.402, "150 K": 0.53, "200 K": 0.619, "250 K": 0.686, "300 K": 0.738, "400 K": 0.816, "500 K": 0.869, "600 K": 0.906}}, "dielectric_response": {"method": "Perturbation theory in r²SCAN+rVV10 by our DFT code, on a shifted 2×2×2 mesh, with the ions' part from the harmonic modes at Γ. One soft mode can dominate that part in a cell.", "known_error": "These weren't themselves checked against measurements. In 356 oxide cells both constants were a median 2% above those of a method in VASP, whose static constant erred by about 25% against measured oxides. That one was 1.6 to 1.8 times too high for five of nine films with much La or Zr, and only 0.4 to 0.6 of the four highest measured constants, those of Nb₂O₅, SrTa₂O₆, LaLuO₃ and a bismuth borate.", "electronic_dielectric_constant": 2.36, "static_dielectric_constant": 5.02, "mean_born_charges_e": {"B": 2.22, "Ca": 2.39, "O": -1.62, "Si": 3.25}}, "run_times": ["r²SCAN+rVV10 relaxation, perturbation theory with a field and Allen–Feldman sums in our DFT code (102 atoms): 373 s on 16 vCPUs (AMD EPYC)."]}